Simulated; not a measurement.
{"material": "amorphous Al₇₇Ti₂₃ oxide", "family": "amorphous high-κ oxides", "design": {"base": "Al", "second": "Ti", "second_percent": 23, "third": null, "third_percent": 0, "fourth": null, "fourth_percent": 0, "nitrogen": 0}, "nominal_atomic_percent": {"Al": 29.45, "O": 61.76, "Ti": 8.8}, "method": "One cell of this glass, which learned potentials quenched from the melt and DFT then relaxed. One cell's values scatter about the glass's. Springs kept the hot anions from pairing. So fast a quench leaves more disorder than a real glass has, and the composition may really crystallise or unmix. VASP then calculated the cells in r²SCAN+rVV10 at one k-point, without spin. A cell counts as relaxed if no force is over 0.15 eV/Å. A learned potential proposes how the ions follow a strain or a field, and directions in which it slides are pinned. That can leave one cell's modulus a fifth too high. The moduli are Voigt's averages, an upper bound. Neighbours are counted within 1.32 times the cation's usual distance to its three nearest anions, and their means are over the cations. The mean bond length averages each kind of bond's median. The formation energy is from the elements' crystals and molecules, whose runs had their own cutoff and k-meshes, with no correction. The electrons' responses are plain r²SCAN's. The spectrum is of independent electrons on a finer mesh, with the empty bands raised by HSE06's shift. Tauc's line is fitted where α is 30,000 to 200,000 per cm, and no gap is given where it ends well below the cells' lowest transitions. The index is at 633 nm, from ε∞ in a finite field, with that spectrum's dispersion.", "check_against_measurements": {"summary": "Against measurements on dense films and bulk glasses of oxides and oxynitrides, this method's mean error, and its root-mean-square error in a change, were: density 1% low and 5% (45 cases); Young's modulus 18% low and 21% (29 cases); index 1% high and 3% (34 cases); dielectric constant κ 3% low and 37% (76 cases); Tauc gap 13% low and 23% (31 cases, and 1 with no value). Over amorphous materials of all sorts, they were 1% high and 2% for 50 bond lengths, and 1% high and 13% for 53 coordination numbers. No formation energy or thermal conductivity was compared.", "properties": {"density": {"bar": "met", "least_change_taken_as_resolved": "12%"}, "Young's modulus": {"bar": "missed, with an error in a change of 21% (23% among films), against a bar of 11% and 64% for predicting no change", "least_change_taken_as_resolved": "26%"}, "refractive index": {"bar": "missed, with an error in a change of 4.1% among films, against a bar of 3.5% and 19% for predicting no change", "least_change_taken_as_resolved": "7%"}, "dielectric constant κ": {"bar": "missed, with an error in a change of 37% (45% among films), against a bar of 15% and 90% for predicting no change", "least_change_taken_as_resolved": "57%"}, "Tauc gap": {"bar": "missed, with an error in a change of 23%, against a bar of 9% and 39% for predicting no change", "least_change_taken_as_resolved": "26%"}, "mean bond length": {"bar": "missed, with an error in a change of 2.7% among films, against a bar of 2% and 22% for predicting no change", "least_change_taken_as_resolved": "4%"}, "mean coordination number": {"bar": "missed, with an error in a change of 13% (15% among films), against a bar of 10% and 69% for predicting no change", "least_change_taken_as_resolved": "17%"}}}, "atoms_in_the_cell": {"Al": 30, "O": 63, "Ti": 9}, "density_g_per_cm3": 3.409, "youngs_modulus_gpa": 163.812, "mean_coordination": 4.872, "mean_bond_length_angstrom": 1.843, "formation_energy_ev_per_atom": -3.233, "static_dielectric_constant": 11.366, "refractive_index": 1.861, "tauc_gap_ev": 4.493, "bulk_modulus_gpa": 128.101, "shear_modulus_gpa": 63.647, "electronic_dielectric_constant": 3.363, "hse06_gap_between_levels_at_gamma_ev": 4.495, "failures": [], "structure_from_the_learned_potential": {"cubic_cell_side_angstrom": 10.3, "positions_angstrom": {"Al": [[3.907, 0.163, 9.876], [8.291, 3.451, 7.191], [6.835, 7.374, 9.406], [6.623, 9.497, 4.519], [5.913, 3.841, 5.357], [1.651, 6.044, 10.172], [0.433, 7.603, 5.683], [2.615, 2.269, 2.938], [1.808, 9.388, 8.506], [8.761, 5.219, 5.148], [6.266, 7.127, 2.29], [1.575, 1.464, 10.035], [5.81, 4.411, 8.43], [4.848, 1.767, 6.569], [4.2, 6.183, 10.036], [4.938, 9.191, 7.119], [2.736, 7.062, 7.18], [6.852, 0.197, 8.828], [3.859, 3.344, 0.446], [0.908, 8.768, 0.982], [8.962, 6.266, 0.951], [0.41, 0.133, 3.892], [8.683, 1.431, 5.084], [9.099, 7.807, 3.337], [0.33, 3.573, 0.897], [8.024, 8.927, 6.814], [9.898, 7.287, 8.552], [9.64, 0.985, 8.655], [2.707, 4.95, 4.907], [9.454, 0.996, 1.655]], "O": [[5.718, 0.555, 7.475], [1.86, 3.584, 6.856], [3.922, 1.03, 2.582], [2.251, 3.274, 4.415], [5.629, 0.082, 10.253], [1.511, 2.451, 1.577], [1.126, 0.702, 8.293], [6.676, 7.989, 0.741], [4.797, 6.44, 1.351], [5.421, 3.616, 9.938], [5.617, 6.115, 8.948], [0.09, 1.173, 5.603], [6.319, 0.504, 3.239], [2.268, 9.98, 0.134], [9.767, 7.716, 1.684], [9.464, 4.688, 6.659], [9.599, 6.608, 4.589], [4.016, 3.302, 2.194], [1.576, 8.394, 6.999], [4.369, 7.51, 6.66], [7.007, 5.308, 5.725], [4.721, 8.859, 2.398], [0.473, 10.062, 2.131], [7.376, 8.525, 3.171], [9.017, 4.074, 3.834], [9.079, 2.844, 1.355], [10.195, 8.856, 4.467], [7.695, 1.695, 9.297], [8.06, 0.035, 1.12], [3.032, 4.851, 0.044], [4.42, 5.044, 5.472], [7.876, 4.801, 0.667], [8.521, 10.028, 8.142], [7.633, 2.695, 5.774], [2.067, 0.82, 4.086], [9.357, 7.74, 6.959], [9.224, 1.143, 3.439], [5.355, 3.386, 7.116], [0.249, 5.326, 0.872], [4.908, 9.689, 5.24], [5.108, 2.262, 4.881], [3.199, 1.238, 6.539], [0.977, 3.259, 9.56], [6.517, 8.659, 8.218], [2.13, 7.353, 1.111], [9.624, 2.533, 7.799], [3.363, 1.868, 9.896], [1.824, 6.205, 5.892], [3.657, 9.504, 8.377], [10.164, 1.012, 0.024], [2.957, 6.843, 8.94], [8.519, 6.898, 9.555], [6.301, 3.956, 3.587], [2.704, 5.722, 3.33], [7.86, 10.236, 5.555], [6.825, 8.047, 5.744], [6.666, 2.568, 1.642], [0.641, 5.835, 8.631], [2.617, 8.439, 3.735], [0.571, 8.407, 9.5], [7.837, 6.164, 2.54], [7.508, 4.177, 8.532], [5.271, 6.864, 3.772]], "Ti": [[6.52, 9.774, 1.579], [3.78, 9.805, 3.707], [0.55, 4.039, 7.908], [5.585, 6.613, 5.471], [3.349, 7.134, 2.57], [5.424, 2.227, 3.003], [7.815, 4.116, 2.545], [1.78, 1.953, 5.803], [7.324, 3.147, 0.003]]}}, "structure_relaxed_by_dft": {"cubic_cell_side_angstrom": 10.308, "positions_angstrom": {"Al": [[3.904, 0.164, 9.897], [8.305, 3.446, 7.19], [6.837, 7.384, 9.417], [6.638, 9.497, 4.529], [5.912, 3.844, 5.358], [1.648, 6.046, 10.181], [0.44, 7.611, 5.682], [2.622, 2.271, 2.947], [1.806, 9.397, 8.516], [8.764, 5.24, 5.152], [6.271, 7.125, 2.291], [1.57, 1.464, 10.041], [5.808, 4.416, 8.435], [4.844, 1.768, 6.574], [4.198, 6.196, 10.047], [4.935, 9.199, 7.135], [2.736, 7.069, 7.183], [6.855, 0.193, 8.835], [3.865, 3.352, 0.454], [0.908, 8.78, 0.98], [8.968, 6.273, 0.95], [0.419, 0.148, 3.893], [8.687, 1.425, 5.082], [9.128, 7.838, 3.345], [0.325, 3.576, 0.907], [8.037, 8.924, 6.819], [9.902, 7.291, 8.557], [9.627, 0.989, 8.675], [2.72, 4.964, 4.893], [9.458, 0.994, 1.657]], "O": [[5.722, 0.561, 7.481], [1.873, 3.57, 6.883], [3.934, 1.026, 2.572], [2.265, 3.28, 4.43], [5.633, 0.087, 10.257], [1.502, 2.457, 1.594], [1.114, 0.701, 8.308], [6.671, 8.002, 0.744], [4.796, 6.457, 1.356], [5.424, 3.614, 9.944], [5.626, 6.117, 8.973], [0.096, 1.192, 5.584], [6.329, 0.503, 3.256], [2.261, 9.988, 0.136], [9.771, 7.724, 1.686], [9.475, 4.685, 6.654], [9.604, 6.624, 4.584], [4.022, 3.303, 2.207], [1.575, 8.401, 7.006], [4.366, 7.521, 6.663], [7.009, 5.312, 5.72], [4.726, 8.89, 2.395], [0.476, 10.071, 2.133], [7.392, 8.526, 3.177], [9.029, 4.091, 3.836], [9.079, 2.847, 1.37], [10.23, 8.871, 4.467], [7.721, 1.683, 9.3], [8.058, 0.039, 1.122], [3.038, 4.861, 0.062], [4.432, 5.05, 5.45], [7.89, 4.795, 0.649], [8.529, 10.013, 8.159], [7.639, 2.691, 5.777], [2.079, 0.828, 4.082], [9.369, 7.735, 6.958], [9.222, 1.137, 3.436], [5.342, 3.393, 7.118], [0.247, 5.33, 0.873], [4.926, 9.684, 5.246], [5.098, 2.267, 4.888], [3.201, 1.213, 6.534], [0.978, 3.263, 9.576], [6.506, 8.663, 8.222], [2.132, 7.364, 1.106], [9.637, 2.536, 7.81], [3.36, 1.87, 9.925], [1.831, 6.208, 5.888], [3.657, 9.51, 8.397], [10.167, 1.028, 0.031], [2.957, 6.833, 8.938], [8.522, 6.908, 9.563], [6.323, 3.934, 3.587], [2.704, 5.731, 3.315], [7.883, 10.231, 5.563], [6.84, 8.041, 5.748], [6.65, 2.56, 1.62], [0.631, 5.838, 8.646], [2.632, 8.448, 3.748], [0.571, 8.407, 9.506], [7.832, 6.153, 2.523], [7.504, 4.166, 8.524], [5.271, 6.903, 3.776]], "Ti": [[6.518, 9.784, 1.587], [3.789, 9.821, 3.718], [0.55, 4.04, 7.926], [5.587, 6.626, 5.476], [3.351, 7.153, 2.567], [5.438, 2.229, 3.002], [7.834, 4.118, 2.544], [1.786, 1.966, 5.819], [7.333, 3.145, 10.303]]}}, "run_times": ["melt and quench on the learned potential PET-MAD-S 1.6 (with VASP's single points, to correct its pressure), 6 runs (102 atoms): 6,067 to 7,527 s each on 4 vCPUs (AMD EPYC).", "r²SCAN+rVV10 relaxation in VASP, 6 runs (102 atoms): 240 to 584 s each on 16 vCPUs (AMD EPYC, Intel Xeon).", "r²SCAN response to a field in VASP, 4 runs (102 atoms): 639 to 1,443 s each on 16 vCPUs (AMD EPYC, Intel Xeon).", "r²SCAN+rVV10 force constants in VASP, 4 runs (102 atoms): 513 to 810 s each on 16 vCPUs (AMD EPYC).", "r²SCAN+rVV10 elastic constants in VASP, 6 runs (102 atoms): 678 to 1,417 s each on 16 vCPUs (AMD EPYC).", "HSE06 levels in VASP, 4 runs (102 atoms): 113 to 257 s each on 16 vCPUs (AMD EPYC).", "r²SCAN optical spectrum in VASP, 4 runs (102 atoms): 263 to 619 s each on 16 vCPUs (AMD EPYC, Intel Xeon)."]}